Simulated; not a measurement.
{"formula": "Cs2PbF4", "space_group": "I4/mmm", "property": "spin–orbit splittings at the band edges", "method": {"name": "r²SCAN with spin–orbit coupling", "program": "dft", "known_error": "In our tests on 11 semiconductors with no atom heavier than tellurium, r²SCAN's split-off energies were typically 5% under the measured ones (in Carrier and Wei, arXiv:cond-mat/0403409), while its gaps are usually too narrow, and its spin splittings have had only one test against measurement (Sakano et al., arXiv:1205.3005)."}, "notes": ["The bands, and so the gap, were made self-consistent with spin–orbit coupling, with no atom moved.", "The crystal has an inversion, which with time reversal keeps every level twofold, so no band's spins are split.", "Coordinates of k are in the reciprocal axes of the conventional cell.", "The remaining notes are on the crystal's structure and ground state.", "Without spin–orbit coupling, the gap in r²SCAN of a halide of Tl or Pb is typically about 10% too narrow.", "With spin–orbit coupling a gap in r²SCAN is usually too narrow, so it needn't be nearer the real one than the gap without."], "structure": {"cell": {"a": 4.818, "c": 14.928}, "sites": [["Cs", "4e", 0, 0, 0.3535], ["Pb", "2a", 0, 0, 0], ["F", "4c", 0, 0.5, 0], ["F", "4e", 0, 0, 0.1627]], "relaxed_in": "r²SCAN", "starting_structure": "a calculated one, made by putting other elements into a structure from the Materials Project or the Crystallography Open Database and relaxing it with the learned potential PET-OMat"}, "values": {"r²SCAN_gap_without_the_coupling_eV": 3.83, "r²SCAN_gap_with_the_coupling_eV": 3.03, "valence_top_at": "near k = (0.5, 0.5, 0.33)", "conduction_bottom_at": "zone-boundary point k = (0.5, 0.5, 0)", "valence_spin_splitting_meV": 0, "valence_spin_splitting_coefficient_α_eV_Å": 0, "conduction_spin_splitting_meV": 0, "conduction_spin_splitting_coefficient_α_eV_Å": 0}, "ground_state": {"method": "r²SCAN", "program": "dft", "energy_above_hull_meV_per_atom": 12, "magnetic_order": "none"}, "notes_on_the_results": {"notes": ["Without the coupling, the conduction edge at the zone-boundary point k = (0.5, 0.5, 0) has three levels within 704 meV. With it, the second pair of levels there lies 1.28 eV higher than the first, and the third 1.68 eV higher. The closest fit to one threefold level has a split-off energy of 1.40 eV. That doesn't count as a value, since levels so far apart may be unrelated, and fit by chance.", "Without the coupling, the valence edge isn't a threefold level that lies clear of the other bands, so it gets no split-off energy."]}, "run_times": {"this_property": ["r²SCAN+SOC single point with band energies (7 atoms, 75 k-points, with a search for the band edges over many further k-points): 7 s on 16 vCPUs (Intel Xeon)."]}}